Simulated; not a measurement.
{"formula": "Ru4Al3B2", "space_group": "P4/mmm", "property": "dilute substitutional solute", "of": {"solute": "Bi"}, "method": {"name": "r²SCAN supercell, relaxed in a fixed cell and corrected for its strain", "program": "dft", "known_error": "In pure non-magnetic metals, plain r²SCAN missed 22 measured heats of solution by 0.13 eV on average and up to 0.5, 32 changes of volume by 0.6 Å³ and up to 3.8, with transition metals' the worst, and 18 bindings with a vacancy by 0.07 eV and up to 0.2, and all three heats at saturation were 0.3 to 0.7 eV too high; no compound was checked."}, "notes": ["One atom of Bi took the place of one of Al or Ru or B in a supercell of 72 atoms that repeats every 10.3 Å, and the atoms were relaxed in the fixed cell. Each of six unlike sites was calculated.", "An element's sites are numbered in the order in which the structure lists them."], "values": {"replaces": "Al", "site": ["Al", "4o", 0.1536, 0.5, 0.5], "heat_of_solution_from_its_element_eV": 2.51, "chemical_potential_of_the_replaced_atom_for_that_heat_from_its_element_eV": -1.45, "heat_of_solution_at_saturation_eV": 2.51, "change_of_volume_Å3_per_solute_atom": 9.9}, "structure": {"cell": {"a": 8.484, "c": 2.926}, "sites": [["Ru", "4j", 0.3239, 0.3239, 0], ["Ru", "4l", 0.2551, 0, 0], ["Al", "1b", 0, 0, 0.5], ["Al", "1d", 0.5, 0.5, 0.5], ["Al", "4o", 0.1536, 0.5, 0.5], ["B", "4k", 0.1942, 0.1942, 0.5]], "relaxed_in": "r²SCAN", "starting_structure": "a calculated one from the Materials Project"}, "ground_state": {"method": "r²SCAN", "program": "dft", "energy_above_hull_meV_per_atom": 0, "magnetic_order": "none"}, "notes_on_the_results": {"notes": ["Its heat of solution on Al3 is 2.51 eV, counted from rhombohedral Bi (space group R-3m). That is for the growth of the host that favours the solute most, with a chemical potential, counted from the element at 0 K, of −1.45 eV for Al, in equilibrium with elemental Ru and solid RuB (structure by analogy). The heat would be 3.05 eV on Al2, 4.68 eV on Al1, 5.02 eV on Ru2, 5.74 eV on Ru1 and 6.86 eV on B, in the growth that favours each. So those differences needn't be site preferences. The Bi prefers the site of Al3 to that of Ru2 by 3.43 eV where the host is grown poorest in Al, the site of Al3 to that of Ru2 by 1.76 eV where it is poorest in Ru, and the site of Al3 to that of Ru2 by 3.40 eV where it is poorest in B. None of the compounds of Bi that were calculated would form first in that growth, so the heat at saturation is the same. The higher the heat at saturation, the less dissolves.", "With the Bi on Al3, relaxing moves the nearest atoms: 8 Ru by 0.04 Å outwards on average; 4 Al by 0.03 to 0.22 Å outwards; 2 B by 0.13 Å outwards. The Bi ends 0.20 Å off the site, and as nearest neighbours has 4 Al at 2.62 to 3.17 Å, 8 Ru at 2.67 to 2.84 Å and 2 B at 2.79 Å. By the cell's stress and the host's bulk modulus, each atom of Bi would swell the crystal by 9.9 Å³, or 84% of a mean atom's volume. For the fixed cell's strain, 0.06 eV has been taken off its energy there. For a large misfit, larger cells changed the heats by up to 0.2 eV in our three tests, and may change them by more. This state has no moments, and no run started with one on the solute.", "On Al2 the Bi would change the volume by +10.4 Å³, and has 8 Ru at 2.61 Å and 6 Al at 3.01 Å. On Al1 it would change the volume by +9.1 Å³, and has 4 B at 2.48 Å, 8 Ru at 2.74 Å and 2 Al at 2.97 Å. On Ru2 it would change the volume by +13.5 Å³, and has 4 B at 2.59 Å, 4 Ru at 2.69 to 2.95 Å and 6 Al at 2.82 to 2.95 Å. On Ru1 it would change the volume by +11.6 Å³, and has 2 B at 2.47 Å, 6 Al at 2.72 to 2.81 Å and 6 Ru at 2.85 to 2.88 Å. On B it would change the volume by +23.2 Å³, and has 6 Ru at 2.45 to 2.49 Å and 3 Al at 2.50 to 2.89 Å.", "No site between the atoms was calculated. Each cell was relaxed again after the Bi had been pushed 0.3 Å off its place, so that no symmetry could hold it. That gained no more than 0.02 eV. A lower form may still have been missed. Zero-point motion and the entropy of vibrations are left out."]}, "run_times": {"this_property": ["Choice of a supercell: 2 s on 16 vCPUs (AMD EPYC).", "r²SCAN single point, 15 runs: from 11 s (18 atoms, 768 k-points) to 2.6 min (72 atoms, 192 k-points) on 16 vCPUs (AMD EPYC), summing to 16 min.", "r²SCAN relaxation in a fixed cell, 18 runs (72 atoms, 3×3×3 k-mesh): from 21 s (4 steps) to 1.8 min (6 steps) on 16 vCPUs (AMD EPYC), summing to 16 min.", "Together these used 8.4 vCPU-hours.", "Its runs, timed or not, include those on the perfect crystal, but not any shared ones behind its elements' energies and its competing phases."]}}